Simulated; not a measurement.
{"formula": "VMnFe6", "space_group": "Pm-3", "property": "magnetic moments under pressure", "method": {"name": "r²SCAN, from cells of slightly less and more volume with the shape and atoms relaxed, at 0 K", "program": "dft", "known_error": "In our tests of r²SCAN on three strongly magnetic metals, the net moment's fall with pressure was within 12% of the measured one in two of them, but three times too small in YFe₂, and in 29 crystals whose d ln m/d ln V was 1 or more, another meta-GGA found no magnetic order in half, and typically differed by a factor of two in the rest."}, "notes": ["The remaining notes are on the crystal's structure and ground state.", "r²SCAN puts the magnetic metals Cr, Fe and Co too low in energy beside many of their compounds, so one that has been made can seem unstable, most of all where that element is among its competing phases.", "r²SCAN can give a metal moments that are too large, or that the real one lacks, and can choose the wrong order."], "structure": {"cell": {"a": 4.608}, "sites": [["V", "1a", 0, 0, 0], ["Mn", "1b", 0.5, 0.5, 0.5], ["Fe", "6f", 0.2509, 0, 0.5]], "relaxed_in": "r²SCAN", "starting_structure": "a calculated one from the Alexandria database"}, "values": {"log_moment_slope_with_log_volume": 0.94, "hydrostatic_bulk_modulus_GPa": 145}, "ground_state": {"method": "r²SCAN", "program": "dft", "energy_above_hull_meV_per_atom": 118, "magnetic_order": "ferrimagnetic"}, "notes_on_the_results": {"notes": ["With 2% less and more volume (steps of 0.02 in ln V), and the shape and atoms relaxed, in the same magnetic order, the pressure changes by +3.03 and −2.75 GPa, which is a bulk modulus of 145 GPa.", "The integral of the spin density's size, which is 2.78 μB per atom, changes by −1.90% when squeezed and by +1.86% when stretched, so d ln m/d ln V is 0.94. The net moment changes by −0.011 and +0.013 μB per formula unit."]}, "run_times": {"this_property": ["r²SCAN relaxation in a fixed cell, 3 runs (8 atoms, 1,024 k-points, spin-polarised): from 13 s (2 steps) to 16 s (3 steps) on 16 vCPUs (Intel Xeon), summing to 45 s."]}}